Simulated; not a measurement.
{"formula": "HfTi3N2", "space_group": "Amm2", "property": "orbital make-up of the electronic states", "method": {"name": "r²SCAN, with Löwdin's projections of the states", "program": "our DFT code", "known_error": "In our tests on 61 crystals, our DFT code and VASP agreed within 0.05 eV on a centre and 1 point on a share nine times in ten, but another choice of orbitals often changes a share by 10 to 60% of itself, and typically moves a centre by 0.1 eV, or by 0.3 for an early metal's d and 0.7 for a metal's p."}, "notes": ["Our DFT code projects the states on free atoms' orbitals, made orthogonal by Löwdin's method, and our own script averages over energy, so counts and shares are approximate.", "A shell's centre is the mean energy of the middle 80% of its filled states, over all its element's atoms, and its marks are the means around their 10% and 90% points. Its count includes its share of the bonds, so a formally empty shell has one too.", "What a shell has below the lowest energy that is counted, as in the 2s bands of N, O and F, is left out, so its count can be short.", "Energies are from the Fermi level, and states are counted down to −12 eV. A shell may have gaps between its marks, so its centre is a mean and needn't be a level. Weight in a distant band can pull a mark far out, and the centre too.", "Densities of states are of both spins, and are converged to about 5%, except beside narrow peaks and in dips. Those at the Fermi level are averaged over about 0.1 eV, so beside a steep edge they take in its tail.", "The rest of the states lies in shells that aren't named, such as most elements' outer s, or in no orbital, as between the atoms. Most metals' empty p shells aren't projected on, so their neighbours' counts and shares take in part of that weight.", "These states are calculated without spin–orbit coupling, which would split Hf 5d."], "values": {"filled_shells": {"Hf 5d": {"electrons_per_atom": 2.8, "centre_eV": -2.43, "lower_mark_eV": -6.0, "upper_mark_eV": -0.6}, "Ti 3d": {"electrons_per_atom": 2.7, "centre_eV": -2.05, "lower_mark_eV": -5.7, "upper_mark_eV": -0.4}, "N 2p": {"electrons_per_atom": 4.1, "centre_eV": -5.33, "lower_mark_eV": -6.5, "upper_mark_eV": -4.1}}, "states_at_the_fermi_level_per_eV_per_atom": 0.45, "mean_states_per_eV_per_atom_in_ranges_from_the_fermi_level": {"−1.5 to 0 eV": 0.69, "−0.3 to 0 eV": 0.45, "0 to 0.3 eV": 0.42, "0 to 1.5 eV": 0.64}, "shares_at_the_fermi_level_percent": {"Ti 3d": 74, "Hf 5d": 15, "N 2p": 5, "the rest": 6}, "states_at_the_fermi_level_per_eV_per_atom_of_its_element": {"Hf 5d": 0.42, "Ti 3d": 0.67, "N 2p": 0.063}}, "structure": {"cell": {"a": 3.086, "b": 6.994, "c": 7.258}, "sites": [["Hf", "2a", 0, 0, 0], ["Ti", "2a", 0, 0, 0.4114], ["Ti", "4e", 0.5, 0.2008, 0.7064], ["N", "2a", 0, 0, 0.698], ["N", "2b", 0.5, 0, 0.2186]], "relaxed_in": "r²SCAN", "starting_structure": "a calculated one from the Open Quantum Materials Database"}, "ground_state": {"method": "r²SCAN", "program": "our DFT code", "energy_above_hull_meV_per_atom": 30, "magnetic_order": "none"}, "notes_on_the_results": {"notes": ["Within 1.5 eV of the Fermi level the density of states, per eV and atom and averaged over about 0.1 eV, is highest (1.36) at −1.20 eV. It stays above half of that from −1.38 to −0.98 eV. Within 1.5 eV of the Fermi level it is lowest (0.40) at +0.25 eV."]}, "run_times": {"this_property": ["Our DFT code, r²SCAN single point with density of states (6 atoms, 588 k-points, 3,549-point k-mesh for the density of states): 18 s on 16 vCPUs (AMD EPYC)."]}}